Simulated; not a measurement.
{"material": "amorphous Si₈₀Na₁₅Zn₅ oxide", "nominal_atomic_percent": {"Na": 5.5, "O": 63.3, "Si": 29.36, "Zn": 1.83}, "how_its_cells_were_made": "The learned potential PET-MAD-S 1.6 cooled 6 melts of about 101 atoms (starting temperature 4100 to 4500 K) at 90 to 99 K/ps, with its pressure corrected to DFT's, to 45% of their starting temperature, and then to 300 K in a few ps. VASP, in r²SCAN+rVV10 without spin, then relaxed each glass's atoms and volume at 0 K. Springs kept the hot anions from pairing. So fast a quench leaves more disorder than a real glass has, and the composition may really crystallise or unmix.", "cell": "Number 6 of 6. One cell's values scatter about the glass's.", "atoms_in_the_cell": {"Na": 6, "O": 65, "Si": 30, "Zn": 2}, "structure": {"method": "A learned potential's quench, last relaxed in r²SCAN+rVV10 by our DFT code.", "cubic_cell_side_angstrom": 11.381, "positions_angstrom": {"Na": [[1.16, 4.27, 4.3], [5.67, 6.98, 1.52], [9.05, 10.09, 0.64], [0.4, 6.55, 2.39], [5.33, 0.58, 4.44], [0.13, 3.95, 7.43]], "O": [[7.68, 0.03, 4.52], [4.0, 2.1, 5.82], [1.89, 8.95, 5.56], [7.11, 5.45, 7.4], [8.45, 9.58, 2.63], [3.87, 7.89, 8.29], [2.99, 8.5, 10.64], [1.01, 10.1, 8.65], [1.35, 0.13, 4.79], [0.48, 1.13, 9.53], [5.04, 4.92, 2.06], [11.04, 7.94, 6.29], [9.55, 9.97, 5.64], [0.71, 2.66, 5.68], [4.88, 2.03, 10.02], [9.74, 2.51, 2.61], [8.86, 5.21, 5.28], [5.73, 4.15, 5.71], [1.97, 8.56, 1.71], [5.27, 2.75, 3.62], [1.48, 4.13, 10.9], [3.34, 4.4, 4.62], [5.02, 9.79, 9.62], [2.54, 5.84, 9.28], [2.5, 0.91, 7.85], [3.16, 10.01, 3.53], [6.11, 11.0, 2.62], [1.19, 6.73, 0.04], [0.45, 9.21, 11.07], [3.65, 10.93, 5.89], [7.37, 6.72, 3.74], [5.41, 7.28, 10.45], [8.81, 6.38, 10.11], [10.21, 0.94, 4.81], [1.11, 6.56, 4.44], [5.81, 2.54, 1.04], [0.68, 2.42, 1.27], [8.17, 7.86, 5.98], [6.86, 0.26, 9.56], [9.68, 3.77, 0.63], [3.21, 2.61, 0.69], [5.09, 0.74, 7.71], [0.04, 0.49, 7.02], [9.02, 3.51, 7.2], [10.62, 8.07, 9.04], [9.67, 5.98, 7.62], [4.33, 5.48, 7.46], [7.63, 9.06, 9.42], [5.7, 6.91, 5.76], [4.54, 9.22, 1.48], [3.88, 7.36, 3.11], [6.66, 10.14, 0.24], [9.55, 5.32, 2.77], [9.82, 7.53, 4.11], [6.94, 2.48, 8.32], [10.07, 1.12, 0.2], [4.5, 0.32, 0.62], [1.92, 4.61, 2.1], [10.07, 10.62, 9.82], [11.3, 5.55, 9.43], [9.36, 1.78, 9.12], [6.42, 9.13, 4.38], [7.44, 3.88, 2.45], [8.49, 0.88, 6.81], [1.91, 6.7, 6.93]], "Si": [[1.7, 8.28, 0.15], [10.32, 0.84, 9.99], [6.86, 7.7, 4.97], [9.0, 0.11, 5.46], [3.15, 6.5, 7.93], [6.58, 10.1, 9.97], [1.06, 0.3, 8.24], [0.29, 1.16, 5.52], [5.68, 5.51, 6.59], [5.84, 3.58, 2.29], [8.99, 3.91, 2.13], [8.6, 5.05, 6.87], [4.57, 1.9, 0.24], [8.9, 6.2, 3.98], [4.5, 3.4, 4.94], [7.3, 10.2, 3.46], [2.44, 10.32, 4.95], [1.89, 3.49, 0.97], [3.38, 8.73, 2.54], [9.68, 8.37, 5.53], [1.3, 5.57, 10.27], [3.75, 0.86, 6.84], [10.48, 2.39, 1.14], [1.15, 7.49, 5.7], [8.44, 2.12, 7.83], [11.21, 9.45, 9.58], [5.43, 10.54, 1.22], [5.9, 1.4, 8.94], [10.03, 6.54, 9.11], [4.36, 8.32, 9.78]], "Zn": [[3.42, 5.51, 3.05], [7.2, 7.25, 9.85]]}}, "density": {"method": "The volume that VASP's r²SCAN+rVV10 gave after the learned potential's quench.", "known_error": "It was 4% from the measured density (root mean square) in 45 oxide glasses and dense films.", "g_per_cm3": 2.42}, "thermal_conductivity": {"method": "Calculated by the harmonic theory of Allen and Feldman, in r²SCAN+rVV10 without spin, by our plane-wave PAW DFT code. That relaxed the cell's atoms again at its volume, to 0.003 eV/Å, and found its force constants by perturbation theory, at 500 eV and Γ. They were interpolated to 4×4×4 wavevectors, with the long-ranged forces of the Born charges. A mode's diffusivity sums its couplings to the others by the heat flux, and we gave that sum's delta function a Gaussian's standard deviation of 1.4 meV, which is four spacings of the lower half of the modes. The modes have Bose–Einstein statistics, and the structure is frozen at every temperature. Anharmonicity, the long free paths of sound waves, any electrons' heat and a film's interfaces are left out.", "known_error": "It usually reads low, and it failed its check on films. For about 55 bulk oxide glasses at room temperature, it gave a median 0.8 of the measured value, and 0.65 to 1.1 for eight in ten. About a quarter of those were measured as diffusivities, which we multiplied by our own heat capacities. For 19 oxide and nitride films the median was 0.8 too, but that range was 0.5 to 1.6, and it predicted the changes between one laboratory's films no better than assuming none. In–Zn and In–Ga–Zn oxides read 0.45 to 0.75, and no oxide of Hf or Zr could be checked. Other temperatures are nearly unchecked, and the cold values can be much lower still, as Si₃N₄'s was at 100 K.", "at_300_k_w_per_m_k": 0.863, "along_x_y_and_z_at_300_k_w_per_m_k": [0.923, 0.849, 0.817], "by_temperature_w_per_m_k": {"100 K": 0.444, "150 K": 0.609, "200 K": 0.722, "250 K": 0.803, "300 K": 0.863, "400 K": 0.946, "500 K": 0.999, "600 K": 1.03}}, "dielectric_response": {"method": "Perturbation theory in r²SCAN+rVV10 by our DFT code, on a shifted 2×2×2 mesh, with the ions' part from the harmonic modes at Γ. One soft mode can dominate that part in a cell.", "known_error": "These weren't themselves checked against measurements. In 356 oxide cells both constants were a median 2% above those of a method in VASP, whose static constant erred by about 25% against measured oxides. That one was 1.6 to 1.8 times too high for five of nine films with much La or Zr, and only 0.4 to 0.6 of the four highest measured constants, those of Nb₂O₅, SrTa₂O₆, LaLuO₃ and a bismuth borate.", "electronic_dielectric_constant": 2.24, "static_dielectric_constant": 5.28, "mean_born_charges_e": {"Na": 1.09, "O": -1.61, "Si": 3.14, "Zn": 1.84}}, "run_times": ["r²SCAN+rVV10 relaxation, perturbation theory with a field and Allen–Feldman sums in our DFT code (103 atoms): 442 s on 16 vCPUs (AMD EPYC)."]}